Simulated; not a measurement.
{"formula": "MgSb2O4", "space_group": "P4_2/mbc", "property": "point defect", "of": {"defect": "N on O's site", "site": ["O", "8g", 0.1773, 0.6773, 0.25]}, "method": {"name": "r²SCAN supercell at one k-point, searched from several starting structures in PBEsol, relaxed in VASP, given its energies by single points in our DFT code, corrected for its size, and set against HSE06's band edges", "program": "VASP 6.6.1 for the supercells' structures, with our DFT code for their energies, our DFT code for the band edges and the permittivity, and pydefect 0.10.1 for the correction", "known_error": "Twenty-four acceptors' levels were 0.26 eV from measured ones on average, and mostly too deep, and localised holes were up to 0.8 eV too deep; formation energies were 0.5 eV off for Schottky and Frenkel pairs, nearly all in halides, and a like calculation of neutral oxygen vacancies was 0.8 eV off. All those tests but the oxygen vacancies' had VASP's energies for the supercells, and not our DFT code's. The cells weren't relaxed again in our DFT code, which would usually change the energies only slightly."}, "notes": ["N₂ and O₂ are taken as no richer than at 1000 K and 1 bar, and all else is at 0 K.", "The remaining notes are on the crystal's structure and ground state.", "The gap in r²SCAN is typically 20 to 30% too narrow, by our tests."], "caution": "Some of these results are doubtful; see the notes after them.", "structure": {"cell": {"a": 8.506, "c": 5.957}, "sites": [["Mg", "4d", 0, 0.5, 0.25], ["Sb", "8h", 0.1651, 0.1751, 0], ["O", "8g", 0.1773, 0.6773, 0.25], ["O", "8h", 0.1341, 0.4002, 0]], "relaxed_in": "r²SCAN", "starting_structure": "a calculated one from the Materials Project"}, "values": {"host_band_gap_eV": 3.42, "stable_charges": null, "transition_levels": [{"charges": "+2/+1", "above_valence_band_eV": null, "below_conduction_band_eV": null}, {"charges": "+1/0", "above_valence_band_eV": null, "below_conduction_band_eV": null}, {"charges": "0/-1", "above_valence_band_eV": 1.37, "below_conduction_band_eV": 2.06, "kind": "hole localised at the defect"}], "formation_energy_with_fermi_level_at_valence_band_top_eV": {"+2": null, "+1": null, "0": 3.02, "-1": 4.39}, "formation_energy_with_fermi_level_in_mid_gap_eV": 2.67, "growth_for_these_energies": {"favours_the_defect": "most", "chemical_potentials_from_elements_at_0_K_eV": {"N": -1.03, "O": -2.48}, "in_equilibrium_with": ["N₂ gas at 1000 K and 1 bar", "elemental Sb", "solid MgO from the Materials Project"]}, "unpaired_electrons": {"+2": null, "+1": 0, "0": 1, "-1": 0}}, "ground_state": {"method": "r²SCAN", "program": "our DFT code", "energy_above_hull_meV_per_atom": 0, "magnetic_order": "none"}, "notes_on_the_results": {"notes": ["Charges from +3 to −1 were calculated, in a supercell of 56 atoms whose images lie 10.4 Å apart. There, at one mean-value k-point, away from Γ, VASP relaxed 17 defect structures with PBEsol, and then, with r²SCAN, the best at each charge that the defect held. A relaxation stops, often at its first step in the second functional, once it is predicted to gain under 4 meV more in the first or 8 meV in the second, and that gain is counted. One that runs out of steps may have up to 50 meV left. The size correction (after Kumagai and Oba) uses a static permittivity of 8.3 to 10.5 by axis. Of two sites it is on the one that is lowest at a charge of −1, by 0.64 eV in PBEsol. Its other charges were started only there, and on another site its levels may differ.", "Aligned by the mean electrostatic potential, HSE06's valence-band top lies 0.44 eV below r²SCAN's, and its conduction-band bottom 0.18 eV above r²SCAN's, whose gap is 2.81 eV with the supercell's settings. These values leave out spin–orbit coupling, which narrows the ground state's gap by 0.02 eV. Unless it is said below, a deep level stays put while those edges move, so its depth changes by that edge's shift.", "The formation energies and levels are from single points in our DFT code with r²SCAN, at the same k-point, on the structures that VASP relaxed: the perfect cell's and the defect's at charges of +3, +2, +1, 0 and −1, and also as the trapped hole distorts it. The elements' energies are our DFT code's too, as the chemical potentials are. The structures, the spins, the orbitals that decide which states count and the relaxation that follows a capture are VASP's. So are r²SCAN's own gap and band edges above.", "At the level (0/−1) the hole is localised on a single N (one with 1 Mg and 2 Sb neighbours). Its energy is taken from the orbital that it empties, in the distorted cell with that orbital filled, since r²SCAN would spread it out, and moves with the valence-band top from r²SCAN to HSE06. In our tests holes that spread this far over their neighbours came out 0.2 to 0.3 eV too deep in a cell of the usual size.", "At a charge of −1, it has 2 Sb at 1.98 Å and 1 Mg at 2.10 Å, where O had 2 Sb at 2.00 Å and 1 Mg at 2.13 Å. At a charge of +2, with one unpaired electron and 91% of the atoms' spin on one N and one O, it has 1 O at 1.35 Å and 1 Sb at 2.13 Å, where O had 2 Sb at 2.00 Å and 1 Mg at 2.13 Å (of which 1 Mg is now 2.73 Å away and 1 Sb is now 2.24 Å away), and lies 0.8 Å off the site, and one O atom has moved 1.2 Å towards the defect's site. At a charge of 0 the defect has the localised hole. 41% of its orbital is on one N, with 23% in all on two Sb nearby. The N's 2 bonds to Sb, of 1.98 Å, lengthen by 0.01 Å, and its bond to Mg, of 2.10 Å, lengthens by 0.04 Å.", "At a charge of +1 it or the atoms near it can rearrange, but the best such structure that was found misses being stable by 0.79 eV where it comes nearest: it has 1 O at 1.53 Å and 1 Sb at 2.13 Å, where O had 2 Sb at 2.00 Å and 1 Mg at 2.13 Å (of which 1 Mg is now 2.49 Å away and 1 Sb is now 2.56 Å away), and lies 1.3 Å off the site.", "The following capture's numbers are only for information, and aren't settled, since the carrier is loosely trapped, and in GaN such a one's emission came out 0.8 eV too low. At a charge of 0 the defect can capture an electron from the conduction-band bottom, which frees 2.06 eV. The atoms then move, by 1.6 amu^½ Å in mass-weighted distance, and give 0.44 eV to phonons, so the emission peaks at 1.62 eV. Of that relaxation, 0.26 eV is the correction for the cell's size, mostly for the ions' polarisation beyond it. The motion and its forces are only those within the cell. By the forces that set off that motion, the phonons' mean energy is 61 meV, and so the Huang–Rhys factor is 7.1. That makes the band 0.38 eV wide at half its height in the cold, and 0.42 eV at 300 K. The two states' parabolas cross 1.5 eV up, which is the classical barrier to capture without light. Any error in HSE06's gap passes into these energies.", "The closed shell at a charge of +1 came out unstable beside a stable open one, from whose structure it wasn't started. So a lower form or spin of it may have been missed, and its energy and levels aren't settled. Whether the perfect crystal traps a hole as deeply isn't known.", "These numbers aren't settled, and are only for information. With the Fermi level at the valence-band top, the formation energy came out at 3.67 eV at a charge of +1.", "Only the nearest neighbours are listed, so longer bonds may be left out. HSE06 often makes so wide a gap too narrow, by a few tenths of an eV or, in the widest, by over 2 eV, so levels may lie further from one edge or both than is given, and one just inside the true gap may be missed. The edges' error also passes into the formation energies of charged states, and of those with a shallow or localised carrier.", "With two or more holes, this defect may have a lower structure than the search found, since the atoms around it can then bond or move in more ways than were tried. So the values that this is likeliest to change aren't given, and the others are for the structures that were found."]}, "run_times": {"this_property": ["Our DFT code, r²SCAN single point, 8 runs: from 15 s (28 atoms, 24 k-points) to 2.8 min (56 atoms, 1 k-point, spin-polarised) on 4 vCPUs (Intel Xeon), summing to 14 min.", "Our DFT code, HSE06 single point (28 atoms, 36 k-points): 1.9 min on 16 vCPUs (AMD EPYC).", "Our DFT code, r²SCAN single point with band energies, 2 runs (28 atoms, 54 k-points): 14 s (bands at 4 k-points) and 2.0 min (bands at 12 k-points) on 4 vCPUs (Intel Xeon).", "Our DFT code, r²SCAN DFPT Γ-point phonons, permittivity and Born charges with their ground state (28 atoms, 54 k-points, further k-points of its own for the field's response): 5.7 min on 4 vCPUs (AMD EPYC 9R45).", "pydefect, finite-size charge corrections, 24 runs: 2 to 4 s each on 4 vCPUs, summing to 58 s.", "Its runs, timed or not, include those on the perfect crystal, and any on an element, but not those behind its hull of competing phases."]}}